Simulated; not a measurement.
{"material": "amorphous SiO₂/largely crystalline HfO₂ with an oxide layer of 75% Tb and 25% Mg", "family": "dipole layers between amorphous silica and largely crystalline hafnia", "design": {"dopant": "Tb", "codopant": "Mg", "share": 25}, "added_cations_1e14_per_cm2": {"Mg": 1.81, "Tb": 5.44}, "method": "Learned potentials made this structure. NEP89 quenched the two films, and PET-MAD relaxed them, and then, with every mass set to 25 u, melted the middle of the stack at 5000 K, held it at 3200 K for 4.5 ps, cooled it to 1400 K in 9 ps and then to 100 K, and relaxed it. r²SCAN in our DFT code at 500 eV (PAW, Γ point, dipole correction) then relaxed it for up to 12 steps, towards 0.12 eV/Å. Atoms tagged 0 stayed where the potentials put them, and those tagged 2 moved as one body. The undoped stacks' and crystalline oxides' values were calculated beforehand in our DFT code, with the same PAW files. A threshold shift is the vacuum step of a blank, which is the same stack with a layer of HfO₂, less this stack's. The learned potential is poor for open 4f shells, so it melted Y in place of Tb, and only the DFT relaxation tells the two apart. There Tb is trivalent, with its 4f electrons held in the core, so their levels are left out of the gap.", "check_against_measurements": "This method missed its check: for six elements, differences between mean shifts were 0.32 V off, where 0.25 was allowed and predicting no change gives 0.44. That supports a large change's direction, and not its size. The other quantities are unchecked. No measured shift was compared for Tb.", "limits": "There is no silicon channel, gate metal or fixed charge, and the layer was put at the interface by hand. The potentials have no explicit long-range electrostatics. PET-MAD's energies favour large dipoles more than r²SCAN's do, so it probably exaggerates differences between layers. The slab's free faces can set its gap. The melt's height is fixed by an assumed volume for each oxide, which the added thickness mostly repeats.", "note": "This is one small glass. Its step scatters from glass to glass by 0.6 to 1.2 V, depending on the layer, so only the mean of many is a prediction. A state's shares are as our DFT code divides it among the atoms, and another division would give other shares.", "caution": "Some of these results are doubtful; see the notes after them.", "zero_of_the_shifts": "The blank only adds HfO₂ to HfO₂, which should shift nothing, yet its vacuum step lies 0.26 ± 0.05 V from that of the stack with no layer, for an unknown cause. So the zero of these shifts is unsure by about that much, and those from the blank were mostly more negative than the measured ones.", "threshold_shift_of_all_cells_V": {"mean": -0.389, "standard_error": 0.071, "cells": 128, "mean_from_the_stack_with_no_layer": -0.124}, "r2SCAN": {"vacuum_step_hafnia_less_silica_eV": -1.183, "slab_gap_eV": 3.987, "highest_filled_state_shares": {"O": 0.94, "Si": 0.01, "Hf": 0.01, "Tb": 0.02, "Mg": 0.02}, "lowest_empty_state_shares": {"O": 0.39, "Si": 0.0, "Hf": 0.61, "Tb": 0.0, "Mg": 0.0}, "threshold_shift_V": -0.477, "largest_force_left_eV_per_angstrom": 0.072, "dopants": {"Mg": {"effective_coordination_number": 3.8, "oxygen_bond_angstrom": 2.005, "share_of_its_oxygens_on_Si": 0.5, "share_of_its_oxygens_on_Hf": 0.33}, "Tb": {"effective_coordination_number": 5.34, "oxygen_bond_angstrom": 2.266, "share_of_its_oxygens_on_Si": 0.39, "share_of_its_oxygens_on_Hf": 0.61}}, "Si_O_Si_bridges": 42, "oxygens_on_one_Si": 12, "O_O_bonds": 0}, "structure_from_the_learned_potentials": {"cell_angstrom": [10.5, 10.5, 29.0], "elements": "O O O O O O Si O O O O Si O Si O O O O O O Si Si O O O Si O O Si Si O O Si O O O Si Si O O O Si O Si O Si O O O O O Si Si Si O O Si Si O Si O Si O Si O O O Si O O O Si O Hf Hf O O Hf O Hf Hf O O Hf O O Hf O O O O O Hf Hf Hf O O O O O O Hf O Hf O O O Hf O Hf O Hf Hf Hf O O Hf O O O O O O Hf O O O O O O O O Hf O O O Hf Hf O O Hf Hf O O O O O Tb O O Tb Tb O Tb O O Mg O O Mg Tb Tb O", "tags": "0111001010010010101010111001010000101100101101000110011100100100110111011222112211222222211111112221222212221112211111212111122211211221212221111111111111111111111", "positions_angstrom": [[5.513, 0.102, 5.653], [9.557, 0.888, 10.053], [1.361, 7.505, 11.168], [6.53, 7.402, 10.52], [1.048, 9.253, 6.416], [4.401, 6.578, 8.541], [4.333, 3.409, 9.775], [0.268, 1.223, 5.611], [4.603, 1.93, 10.386], [9.171, 1.807, 7.598], [7.974, 6.078, 5.483], [4.109, 2.436, 15.07], [6.774, 4.021, 6.462], [9.333, 6.546, 8.225], [7.461, 1.091, 14.377], [2.059, 8.61, 8.73], [8.227, 0.197, 12.16], [5.366, 3.629, 8.543], [9.052, 6.392, 9.788], [2.837, 3.448, 9.103], [5.231, 7.655, 9.481], [8.251, 4.642, 6.262], [4.594, 4.301, 11.104], [8.312, 6.522, 12.298], [6.316, 9.155, 13.471], [6.03, 10.327, 8.667], [4.247, 4.987, 6.499], [6.31, 0.011, 10.204], [10.263, 1.562, 8.75], [2.364, 8.52, 10.3], [8.074, 7.434, 7.67], [4.642, 2.486, 6.244], [9.298, 1.867, 5.978], [9.106, 3.44, 5.54], [7.327, 2.268, 10.81], [2.879, 0.58, 6.152], [5.958, 1.389, 11.012], [4.92, 4.498, 12.744], [4.71, 0.629, 8.126], [7.489, 8.835, 5.556], [9.463, 2.624, 12.198], [4.408, 0.924, 6.536], [1.545, 9.808, 10.961], [0.514, 2.741, 12.87], [7.22, 0.104, 7.613], [8.257, 7.258, 10.912], [5.75, 8.758, 8.43], [9.016, 5.047, 7.651], [2.831, 7.26, 6.596], [1.548, 2.449, 11.608], [5.724, 0.975, 12.521], [1.318, 0.357, 6.532], [1.547, 7.996, 7.322], [1.564, 3.511, 10.237], [4.297, 6.009, 12.9], [1.561, 4.92, 10.944], [7.268, 7.373, 6.237], [4.265, 6.544, 6.919], [6.458, 4.33, 13.065], [5.257, 3.793, 6.931], [1.049, 0.831, 8.069], [6.957, 0.108, 13.212], [5.643, 7.14, 6.277], [7.098, 10.354, 6.001], [0.631, 1.57, 13.993], [3.995, 8.202, 10.512], [0.276, 7.023, 7.605], [8.685, 1.478, 11.293], [9.307, 8.562, 10.922], [0.31, 2.994, 9.333], [8.124, 0.929, 5.339], [0.263, 8.779, 11.625], [10.004, 2.3, 16.828], [0.443, 1.942, 23.23], [0.444, 7.197, 23.228], [5.696, 3.095, 23.652], [7.688, 4.803, 18.03], [7.171, 0.891, 16.292], [9.197, 8.346, 23.653], [9.194, 9.782, 22.124], [0.451, 0.569, 19.54], [8.936, 10.21, 16.03], [2.189, 8.344, 23.654], [7.443, 7.198, 23.233], [7.443, 0.693, 21.644], [3.943, 0.692, 21.641], [2.194, 4.531, 22.131], [5.694, 8.346, 23.661], [9.194, 5.904, 23.602], [5.722, 4.865, 19.932], [5.678, 10.48, 20.001], [0.493, 4.24, 13.483], [5.55, 8.72, 17.673], [0.251, 5.615, 15.991], [7.578, 0.745, 19.58], [0.181, 7.135, 17.292], [7.447, 3.419, 21.837], [3.944, 5.944, 21.646], [0.447, 5.935, 21.649], [5.398, 7.419, 19.38], [0.445, 3.41, 21.839], [3.943, 7.195, 23.233], [5.691, 0.655, 23.598], [2.193, 9.78, 22.123], [3.892, 5.027, 17.866], [0.444, 8.659, 21.83], [2.196, 5.902, 23.603], [5.695, 4.535, 22.127], [3.81, 9.796, 18.113], [3.768, 0.663, 19.505], [9.352, 1.932, 19.625], [5.693, 9.783, 22.129], [9.197, 4.533, 22.13], [7.318, 6.282, 19.379], [9.146, 9.927, 19.954], [9.461, 4.622, 19.962], [2.545, 3.489, 18.062], [4.276, 2.442, 18.702], [2.192, 3.092, 23.659], [1.599, 6.446, 14.923], [3.944, 3.418, 21.842], [7.326, 10.065, 18.034], [2.2, 7.176, 19.077], [3.87, 6.113, 19.56], [4.288, 7.982, 16.353], [9.193, 0.652, 23.597], [3.945, 8.666, 21.844], [0.443, 0.686, 21.645], [9.212, 7.149, 19.539], [7.241, 7.468, 17.713], [7.443, 5.945, 21.649], [9.019, 5.301, 15.266], [0.131, 0.636, 15.896], [9.194, 3.094, 23.656], [5.692, 5.904, 23.601], [3.513, 8.748, 13.298], [7.444, 1.949, 23.226], [0.448, 6.073, 19.41], [7.443, 8.666, 21.842], [2.192, 0.65, 23.595], [3.943, 1.945, 23.227], [9.173, 3.417, 18.304], [2.123, 10.038, 20.101], [7.35, 2.173, 18.045], [4.046, 3.52, 13.772], [0.591, 4.557, 17.809], [3.807, 0.945, 14.533], [2.236, 8.463, 17.025], [2.945, 2.935, 16.17], [0.319, 9.1, 13.145], [8.518, 4.674, 13.303], [9.09, 8.671, 17.849], [1.844, 1.886, 19.036], [2.051, 5.977, 12.848], [5.555, 2.513, 15.91], [2.206, 4.699, 19.958], [5.057, 7.843, 12.568], [1.671, 9.913, 15.488], [5.799, 10.088, 16.132], [4.603, 9.455, 14.788], [2.186, 10.387, 13.356], [5.744, 3.769, 17.774], [0.451, 10.09, 17.785]]}, "structure_after_r2SCAN": {"cell_angstrom": [10.5, 10.5, 29.0], "elements": "O O O O O O Si O O O O Si O Si O O O O O O Si Si O O O Si O O Si Si O O Si O O O Si Si O O O Si O Si O Si O O O O O Si Si Si O O Si Si O Si O Si O Si O O O Si O O O Si O Hf Hf O O Hf O Hf Hf O O Hf O O Hf O O O O O Hf Hf Hf O O O O O O Hf O Hf O O O Hf O Hf O Hf Hf Hf O O Hf O O O O O O Hf O O O O O O O O Hf O O O Hf Hf O O Hf Hf O O O O O Tb O O Tb Tb O Tb O O Mg O O Mg Tb Tb O", "tags": "0111001010010010101010111001010000101100101101000110011100100100110111011222112211222222211111112221222212221112211111212111122211211221212221111111111111111111111", "positions_angstrom": [[5.513, 0.102, 5.653], [9.571, 0.902, 10.051], [1.378, 7.626, 11.246], [6.565, 7.448, 10.476], [1.048, 9.253, 6.416], [4.401, 6.578, 8.541], [4.32, 3.49, 9.763], [0.268, 1.223, 5.611], [4.583, 2.054, 10.457], [9.171, 1.807, 7.598], [7.974, 6.078, 5.483], [3.977, 2.881, 14.913], [6.774, 4.021, 6.462], [9.333, 6.546, 8.225], [7.539, 1.509, 14.266], [2.059, 8.61, 8.73], [8.261, 0.334, 12.155], [5.366, 3.629, 8.543], [9.059, 6.412, 9.792], [2.837, 3.448, 9.103], [5.224, 7.666, 9.489], [8.251, 4.642, 6.262], [4.512, 4.529, 10.989], [8.306, 6.657, 12.297], [6.404, 9.424, 13.619], [6.03, 10.327, 8.667], [4.247, 4.987, 6.499], [6.243, 0.048, 10.216], [10.263, 1.562, 8.75], [2.377, 8.588, 10.299], [8.074, 7.434, 7.67], [4.642, 2.486, 6.244], [9.298, 1.867, 5.978], [9.106, 3.44, 5.54], [7.318, 2.308, 10.684], [2.879, 0.58, 6.152], [5.952, 1.459, 10.991], [4.912, 4.774, 12.593], [4.71, 0.629, 8.126], [7.489, 8.835, 5.556], [9.436, 2.788, 12.048], [4.408, 0.924, 6.536], [1.541, 9.907, 10.86], [0.448, 2.92, 12.76], [7.22, 0.104, 7.613], [8.268, 7.332, 10.877], [5.75, 8.758, 8.43], [9.016, 5.047, 7.651], [2.831, 7.26, 6.596], [1.539, 2.56, 11.572], [5.773, 1.123, 12.523], [1.318, 0.357, 6.532], [1.547, 7.996, 7.322], [1.538, 3.569, 10.158], [4.409, 6.315, 12.764], [1.473, 5.01, 10.785], [7.268, 7.373, 6.237], [4.265, 6.544, 6.919], [6.404, 4.402, 12.909], [5.257, 3.793, 6.931], [1.049, 0.831, 8.069], [7.041, 0.348, 13.253], [5.643, 7.14, 6.277], [7.098, 10.354, 6.001], [0.528, 1.81, 13.92], [3.998, 8.266, 10.484], [0.276, 7.023, 7.605], [8.676, 1.577, 11.226], [9.324, 8.63, 10.856], [0.295, 3.01, 9.28], [8.124, 0.929, 5.339], [0.26, 8.922, 11.584], [9.42, 2.416, 16.55], [0.32, 2.309, 23.049], [0.321, 7.564, 23.048], [5.573, 3.462, 23.471], [7.553, 5.205, 17.88], [7.304, 1.327, 16.197], [9.075, 8.714, 23.472], [9.072, 10.149, 21.944], [0.33, 0.906, 19.365], [8.846, 10.316, 15.76], [2.066, 8.712, 23.474], [7.32, 7.566, 23.053], [7.32, 1.06, 21.463], [3.82, 1.06, 21.461], [2.071, 4.898, 21.951], [5.571, 8.714, 23.48], [9.071, 6.272, 23.421], [5.581, 5.272, 19.762], [5.564, 10.796, 19.739], [0.433, 4.415, 13.36], [5.493, 9.248, 17.569], [0.2, 5.902, 15.821], [7.488, 1.133, 19.42], [0.134, 7.391, 17.143], [7.324, 3.786, 21.656], [3.821, 6.311, 21.466], [0.324, 6.303, 21.468], [5.248, 7.84, 19.229], [0.322, 3.777, 21.659], [3.82, 7.562, 23.052], [5.568, 1.022, 23.418], [2.07, 10.147, 21.942], [3.728, 5.466, 17.696], [0.321, 9.027, 21.649], [2.074, 6.27, 23.422], [5.572, 4.903, 21.947], [3.649, 10.196, 17.94], [3.635, 1.054, 19.322], [9.252, 2.289, 19.396], [5.57, 10.15, 21.948], [9.075, 4.9, 21.95], [7.152, 6.672, 19.224], [9.05, 10.283, 19.806], [9.363, 4.931, 19.772], [2.434, 3.87, 17.93], [4.14, 2.857, 18.552], [2.069, 3.459, 23.479], [1.524, 6.677, 14.682], [3.821, 3.785, 21.662], [7.384, 10.479, 17.855], [2.051, 7.554, 18.976], [3.745, 6.532, 19.4], [4.31, 8.459, 16.21], [9.07, 1.019, 23.416], [3.822, 9.034, 21.663], [0.32, 1.053, 21.464], [9.09, 7.461, 19.381], [7.096, 7.888, 17.591], [7.32, 6.312, 21.468], [8.956, 5.481, 15.201], [-0.021, 0.827, 15.705], [9.071, 3.462, 23.476], [5.569, 6.272, 23.42], [3.617, 9.212, 13.204], [7.321, 2.316, 23.045], [0.318, 6.391, 19.238], [7.32, 9.034, 21.662], [2.07, 1.017, 23.415], [3.82, 2.312, 23.047], [8.994, 3.782, 18.091], [2.01, 10.417, 19.929], [7.134, 2.589, 17.967], [3.84, 3.958, 13.59], [0.434, 4.765, 17.584], [3.68, 1.391, 14.395], [2.203, 8.802, 16.858], [2.815, 3.393, 16.005], [0.247, 9.44, 13.047], [8.462, 4.774, 13.247], [9.025, 8.958, 17.683], [1.702, 2.212, 18.772], [2.118, 5.927, 12.738], [5.438, 3.044, 15.662], [2.068, 5.05, 19.772], [5.114, 8.15, 12.685], [1.602, 10.212, 15.326], [5.733, 10.704, 16.099], [4.6, 10.0, 14.715], [2.146, 10.71, 13.18], [5.584, 4.203, 17.538], [0.334, 10.422, 17.608]]}, "notes_on_the_results": {"known_limit": "Where our DFT code holds a lanthanide's 4f shell in the core, it uses pslibrary's PAW files with an added f projector. That projector was set by agreement with VASP, so a repeat in VASP isn't wholly independent. "}, "run_times": ["melt and quench of 2 cells with the learned potential PET-MAD, 64 runs (163 atoms): 2,876 to 5,284 s each on 4 vCPUs (AMD EPYC, Intel Xeon).", "r²SCAN relaxation in our DFT code, 128 runs (163 atoms): 132 to 1,214 s each on 16 vCPUs (AMD EPYC, Intel Xeon).", "HSE06 single point in our DFT code, 4 runs (163 atoms): 536 to 1,090 s each on 16 vCPUs (AMD EPYC, Intel Xeon)."]}